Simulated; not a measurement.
{"film": "amorphous In–Ga–Zn oxide (In:Ga:Zn = 1:1:2)", "defect": "one added H", "method": "Plane-wave PAW DFT in VASP 6.6.1, with the potentials In_d, Ga_d_GW, Zn, O and H, at 450 eV, in a periodic amorphous cell of about 72 metal atoms, made self-consistent at the one k-point (¼, ¼, ¼). Each run begins with a rough one in PBEsol, which in a charged cell gives a BRMIX warning, as it starts from neutral atoms. Every run is a single point at a structure that r²SCAN relaxed in our DFT code, in a cell that a learned potential had quenched. A defect's structure is a minimum from a search about one site. It needn't be the lowest there, nor its charge the stable one. The cell has one defect for about 100 O, and a uniform background cancels any charge. Its O are matched to the perfect film's by the least movement, which also names any vacant site, and a distance from the defect is from the nearest of that site and its H. r²SCAN and LAK are meta-GGAs, and HSE06 is a screened hybrid. A shift is a core electron's binding energy, as XPS sees it, less its element's mean in the perfect cell. An initial-state shift has no hole, and is that of the depth of r²SCAN's 1s level, for the metals too. A shift with the hole comes from the cost in total energy of taking an electron from one atom's O 1s, In 3d, Ga 2p or Zn 2p shell and out of the cell, while the valence electrons relax, without spin, and the atoms and the other core electrons are held. That cost less the 1s level's depth is set against its mean over eight O, or two atoms of that metal, drawn at random from the perfect cell, and the difference is added to the initial-state shift. A defect's cell is aligned with the perfect one on the levels of the half of the atoms that lie furthest from the defect. The atoms described are any hydroxyl's O, the nearest metal to any H on metal and, where electrons are trapped, the nearby metal or pair of metals whose spheres gain most s electrons in r²SCAN. Beside an H, those must also match the metals that hold the electrons in our DFT code. If that leaves no O or no metal, the most changed one is added, which is that within 4 Å whose 1s level the defect moves most, up or down. In, Ga and Zn count as bonded to O within 2.65, 2.35 and 2.5 Å, and to H within 2.45, 2.2 and 2.25, and H to O within 1.3.", "film's_making": "The film is modelled by 8 cubic, periodic and stoichiometric cells of 162 atoms, with no surface and no hydrogen of their own. A learned potential cooled each from a melt, at 30 K/ps from 1,900 to 700 K, at no pressure. Most compositions were cooled more slowly, but those like this one then tend to crystallise. r²SCAN relaxed the cells to zero pressure, though a cube keeps a shear stress of about 1 GPa, and aged them: it put a vacancy (neutral, and +2) or a proton at each O, or a hydride beside each metal atom, relaxed, undid that and relaxed again, and kept any form that was over 0.04 eV lower with no O–O or metal–metal bond. A wider search can still find lower ones. A sputtered or ALD film isn't made so, and its structure may differ.", "known_errors": "An initial-state shift can have the wrong sign beside a defect: in our first 450 or so defects, r²SCAN's hole added 0.4 to 1.0 eV at a hydroxyl, and took 0.3 to 1.0 eV from a metal with trapped electrons, 0.2 ± 0.1 from a hydride's metal and 0.1 ± 0.2 from an O beside a vacancy. Beside a charged defect that was alone, with no free carriers, the shifts would be roughly 0.2 eV higher for each positive charge and lower for each negative one, which can be 100% of them, and that isn't added. The few drawn atoms leave the zero of the shifts with a hole unsure by about 0.04 eV, or 8% of a shift of 0.5 eV. In five defects' cells, a cutoff of 600 eV or four k-points moved r²SCAN's shifts by at most 0.01 eV, or 2% of their mean size. Between gases, such shifts were within about 5% of those of PySCF with all electrons, though each metal had only two or three gases. No larger cell was tried, and no second code has repeated a film.", "lab_check": "Against hydroxyls' measured O 1s shifts in eight crystalline hydroxides and oxyhydroxides, r²SCAN's were 14% (0.16 eV) off on average, mostly too small, which passes our bar of 25%. LAK's and HSE06's were 12% off. In amorphous InGaZnO₄, ZnGa₂O₄ and ZnAl₂O₄, seven separations of O 1s from a metal's line, less the same in that metal's own oxide, were 92% (0.23 eV) off in r²SCAN, which misses that bar, though the sources themselves scatter by 0.1 to 0.3 eV. The shifts of metal–metal bonds in GaSe and InSe had the right sign and were 33% too small, but are too few for a test. No shift at a vacancy or a hydride was checked.", "series": "XPS shifts: added H atoms in amorphous In–Ga–Zn oxide (In:Ga:Zn = 1:1:2)", "cell": {"name": "cell 7, site 139", "atoms_with_no_defect": "In18 Ga18 Zn36 O90", "side_Å": 12.91, "film's_density_g/cm³": 5.67}, "charge": "−1", "hydrogen_is": "H on metal", "atoms_within_4_Å_of_the_defect_or_described_below,_by_their_numbers_in_this_cell,_xyz_in_Å": "H 162: 0.00 0.00 0.00; Zn 65: 1.45 0.64 -0.39; In 10: -1.40 -0.63 -1.07; O 114: -0.05 -2.40 -0.62; O 129: -0.97 2.23 -0.52; Ga 20: -0.30 -2.24 1.18; O 95: 0.79 -1.17 2.21; O 115: -2.02 -1.58 1.01; O 117: 1.64 0.99 -2.21; Ga 26: 0.08 2.86 0.88; O 78: 1.82 2.40 0.54; O 139: 2.98 -0.02 0.69; O 146: -0.34 1.97 2.41; O 123: -1.13 0.35 -2.93; Ga 34: 2.56 -1.46 1.73; O 81: -3.26 0.36 -1.08; In 0: -0.82 2.55 -2.58; In 8: 0.08 0.16 3.74; Zn 63: 0.73 0.22 -3.68; Zn 49: -3.09 -0.51 2.20; Zn 69: 2.87 1.50 2.07; In 1: -3.15 2.28 -0.30; O 116: -2.71 -2.22 -1.86", "about_this_form": ["This form came from a search for H on metal, which usually isn't the lowest at this charge: in r²SCAN a hydroxyl beside a metal–metal bond is often lower.", "The film doesn't go back once this defect is undone, so its changes include a lasting rearrangement."], "atoms": [{"line": "O 1s of atom 129", "is": "the most changed O within 4 Å", "neighbours_(and_how_many_O_each_metal_has)": "Ga at 1.86 Å (4 O), In at 2.09 Å (5 O), In at 2.19 Å (6 O)", "from_the_defect_Å": 2.49, "in_the_perfect_film": "Ga at 1.89 Å (4 O), In at 2.18 Å (6 O), In at 2.28 Å (6 O), In at 2.39 Å (6 O)", "moved_from_there_Å": 0.39, "initial-state_shift_in_r²SCAN_eV": -0.4, "of_which_the_change_from_the_perfect_film_eV": -0.56, "shift_with_the_hole_eV": {"r²SCAN": -0.45, "LAK": -0.42, "HSE06": -0.43}}, {"line": "Zn 2p of atom 65", "is": "the nearest metal to an H on metal", "neighbours": "O at 1.86, 1.98 and 2.02 Å; H at 1.63 Å; nearest metal Ga at 2.90 Å", "from_the_defect_Å": 1.63, "in_the_perfect_film": "O at 1.90, 1.96, 1.97 and 2.07 Å; nearest metal Ga at 2.97 Å", "moved_from_there_Å": 0.2, "initial-state_shift_in_r²SCAN_eV": 0.18, "of_which_the_change_from_the_perfect_film_eV": 0.33, "shift_with_the_hole_eV": {"r²SCAN": -0.17, "LAK": -0.23, "HSE06": -0.19}}], "other_atoms_within_4_Å": {"columns": "the atom (and its neighbours), its distance from the defect in Å, its initial-state shift in r²SCAN, and the change in that from the perfect film, in eV", "rows": ["In 10 (5 O and 1 H, was 6 O) 1.87 0.08 0.36", "O 114 (InGa2, was InGaZn) 2.48 -0.22 -0.12", "Ga 20 (4 O) 2.55 0.11 0.14", "O 95 (InGa2) 2.63 0.41 0.15", "O 115 (InGaZn2) 2.76 0.26 -0.04", "O 117 (Zn3, was InZn3) 2.92 -0.59 -0.31", "Ga 26 (4 O) 3.00 -0.26 -0.09", "O 78 (GaZn3) 3.06 -0.16 0.03", "O 139 (GaZn3) 3.06 0.24 0.11", "O 146 (InGaZn) 3.13 -0.57 -0.06", "O 123 (In2Zn2) 3.16 0.01 0.10", "Ga 34 (4 O) 3.42 -0.10 0.06", "O 81 (In3) 3.46 -0.89 -0.06", "In 0 (5 O, was 6 O) 3.72 0.32 -0.16", "In 8 (6 O) 3.74 0.09 0.11", "Zn 63 (4 O) 3.76 -0.22 -0.18", "Zn 49 (4 O) 3.83 -0.34 -0.04", "Zn 69 (4 O) 3.85 0.21 0.11", "In 1 (6 O) 3.91 -0.44 -0.12", "O 116 (In2Zn2) 3.96 -0.07 -0.07"]}, "initial-state_shifts_in_r²SCAN_of_the_cell's_90_O": {"mean_change_from_the_perfect_film_of_the_11_within_4_Å_eV": -0.08, "greatest_eV": {"here": 0.8, "at_the_same_sites_in_the_perfect_film": 0.89}, "number_over_+0.8_eV": {"here": 1, "at_the_same_sites_in_the_perfect_film": 2}}, "rough_addition_to_the_shifts_beside_the_defect_if_it_were_alone,_with_no_background_or_free_carriers,_as_a_point_charge_in_the_film's_calculated_static_permittivity_eV": -0.23, "mean_seconds_for_one_hole_on_16_vCPUs,_with_the_last_two_starting_from_r²SCAN's_orbitals": {"the start in PBEsol": 293, "r²SCAN": 514, "LAK": 612, "HSE06": 3368}, "run_times": ["r²SCAN ground state, with core levels and field gradients, in VASP, 2 runs (162 to 163 atoms): 630 to 710 s each on 16 vCPUs (AMD EPYC).", "single points with a core hole in r²SCAN, then LAK, then HSE06, in VASP, 2 runs (163 atoms): 4,784 to 4,796 s each on 16 vCPUs (AMD EPYC).", "LAK ground state, with core levels and field gradients, in VASP (163 atoms): 550 s on 16 vCPUs (AMD EPYC).", "HSE06 ground state, with core levels and field gradients, in VASP (163 atoms): 2,439 s on 16 vCPUs (AMD EPYC)."]}